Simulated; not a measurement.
{"formula": "VCoP", "space_group": "Pnma", "property": "phonon-limited electrical resistivity", "method": {"name": "An attempt at harmonic phonons and their coupling to each spin's electrons by linear response in PBEsol, without spin–orbit coupling", "program": "dft", "known_error": "It leaves out magnons and disorder of the spins, and in our tests it gave 0.24 to 0.79 times the measured resistivities of seven magnets that are ordered at 300 K, and Fe's current a polarisation of 21%, against 77% measured in a film (arXiv:2412.20531)."}, "notes": ["It's in PBEsol since we don't run r²SCAN's linear response on magnets.", "The remaining notes are on the crystal's structure and ground state.", "r²SCAN can give a metal moments that are too large, or that the real one lacks, and can choose the wrong order."], "caution": "The crystal's structure or ground state is in some doubt; see the notes after the results.", "values": {"resistivity_300K_microohm_cm": null}, "structure": {"cell": {"a": 5.818, "b": 3.544, "c": 6.622}, "sites": [["V", "4c", 0.0262, 0.25, 0.1728], ["Co", "4c", 0.1405, 0.25, 0.5619], ["P", "4c", 0.2661, 0.25, 0.8759]], "relaxed_in": "r²SCAN", "starting_structure": "a calculated one from the Materials Project"}, "ground_state": {"method": "r²SCAN", "program": "dft", "energy_above_hull_meV_per_atom": 0, "magnetic_order": "antiferromagnetic"}, "notes_on_the_results": {"notes": ["No value is given. PBEsol loses its moments, so the response would be of another state than the ground state's. Either state may be the real one.", "The remaining notes are on the crystal's structure and ground state.", "The ground state's bands, in r²SCAN, touch or overlap only slightly, and that functional can close a real gap."]}, "run_times": {"this_property": ["PBEsol single point, 3 runs (12 atoms): from 8 s (72 k-points, spin-polarised) to 82 s (672 k-points, spin-polarised) on 4 vCPUs, summing to 2.0 min.", "PBEsol relaxation (12 atoms, 280 k-points, spin-polarised, 7 steps): 2.0 min on 4 vCPUs (Intel Xeon Platinum 8488C).", "Together these used 16 vCPU-minutes."]}}